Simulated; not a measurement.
{"formula": "CdO", "space_group": "Fm-3m", "property": "the elastic constants, and the bulk, shear and Young's moduli, in HSE06+D3", "method": {"name": "small strains in HSE06, starting from the crystal as relaxed in HSE06+D3", "program": "dft", "run_in": "HSE06+D3", "as_run": ["The DFT code strained the relaxed crystal in HSE06+D3. Its stresses aren't corrected for its coarse k-mesh, since r²SCAN may not hold this insulator's state."], "in_general": "The crystal is relaxed in HSE06, with D3 dispersion if its ground state is in HSE06+D3 or has layers, chains or molecules, and strained slightly along each independent direction, in its magnetic order. Each cell's atoms are relaxed on a coarse k-mesh, and r²SCAN's change of stress on a fine one corrects for that, except in magnetic, correlated or nearly gapless insulators. The moduli are Hill's means at 0 K. The DFT code relaxes the crystal and each strained cell's atoms, and gives the stresses. Our own scripts combine them and fit the constants."}, "notes": ["The DFT code strained the relaxed crystal in HSE06+D3. Its stresses aren't corrected for its coarse k-mesh, since r²SCAN may not hold this insulator's state."], "values": {"bulk_modulus_in_HSE06+D3_in_GPa": 156, "shear_modulus_in_HSE06+D3_in_GPa": 58, "Young's_modulus_in_HSE06+D3_in_GPa": 155}, "structure": {"cell": {"a": 4.66}, "sites": [["Cd", "4a", 0, 0, 0], ["O", "4b", 0.5, 0.5, 0.5]], "relaxed_in": "HSE06+D3", "starting_structure": "a measured one from the Crystallography Open Database"}, "notes_on_the_results": {"notes": ["Elastic constants in GPa (atoms relaxed under strains of about 1%): C₁₁ = 238, C₁₂ = 116, C₄₄ = 55.8.", "A polycrystal, by Hill's mean: bulk modulus 156 GPa, shear modulus 57.9 GPa, Young's modulus 155 GPa, Poisson's ratio 0.34."]}, "run_times": {"this_calculation": ["HSE06+D3 relaxation in a fixed cell for the elastic constants, 3 runs (2 atoms, 7×7×7 k-mesh, 1 step): 4 to 50 s each on 16 vCPUs (Intel Xeon), summing to 74 s."]}}